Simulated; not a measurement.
{"formula": "Sr2FeIrO6", "space_group": "C2/m", "property": "magnetic ordering temperature, exchange couplings and magnons", "method": {"name": "r²SCAN linear response, with a classical Monte Carlo", "program": "The DFT code and UppASD 6.0.2"}, "notes": ["These values belong to the calculated collinear order, which may well not be the real one, and another order would have others.", "The spins are turned slightly, with all the electrons free to relax, and the energy is mapped on E = −Σ J e·e over pairs of unit vectors, so a positive J favours parallel spins.", "The response leaves out the U with which the crystal was relaxed.", "The model leaves out anisotropy, which can hold a collinear order against a small gain.", "The Curie–Weiss temperature is much rougher than an ordering temperature, and can have the wrong sign where couplings compete.", "A coupling's neighbours are the number of such pairs that an atom of its first site has, on average.", "An element's sites are numbered as they come in the structure.", "The values leave out spin–orbit coupling.", "The remaining notes are on the crystal's structure and ground state.", "The magnetic orders were compared without spin–orbit coupling, which is strong on Ir, and can change which is lowest.", "r²SCAN+U can choose the wrong magnetic order, or give one to a crystal that really has none."], "caution": "Some of these results are doubtful; see the notes after them.", "structure": {"cell": {"a": 9.629, "b": 5.552, "c": 5.596, "beta": 125.49}, "sites": [["Sr", "4i", 0.2499, 0, 0.7483], ["Fe", "2a", 0, 0, 0], ["Ir", "2d", 0, 0.5, 0.5], ["O", "4i", 0.2526, 0, 0.2074], ["O", "8j", 0.0235, 0.2525, 0.2766]], "relaxed_in": "r²SCAN+U (U = 2.5 eV on Fe)", "starting_structure": "a calculated one from the Materials Project"}, "values": {"curie_temperature_K": null, "mean_field_temperature_K": null, "curie_weiss_temperature_K": 59, "model_keeps_the_order": false, "magnon_bandwidth_meV": null, "mean_spins_with_what_they_induce_μB": {"Fe": 7.0}, "chief_couplings": [{"pair": "Fe–Fe", "distance_Å": 5.56, "neighbours": 10, "J_meV": 6.4}, {"pair": "Fe–Fe", "distance_Å": 5.6, "neighbours": 2, "J_meV": 6.7}, {"pair": "Fe–Fe", "distance_Å": 7.84, "neighbours": 2, "J_meV": -8.7}, {"pair": "Fe–Fe", "distance_Å": 7.88, "neighbours": 4, "J_meV": -8.7}]}, "ground_state": {"method": "r²SCAN+U", "program": "dft", "energy_above_hull_meV_per_atom": 0, "magnetic_order": "ferromagnetic"}, "notes_on_the_results": {"notes": ["An oxide or a halide without a gap is often a false metal, whose couplings can be far from the real crystal's.", "In this calculation it is a metal. The moments on Ir (1.30 μB), O1 (0.27 μB) and O2 (0.27 μB) count as induced, and not as spins. Induced moments are by Hirshfeld's partitioning.", "All of one atom's couplings add up to: Fe +15.3 meV. The model fades them out between 12 and 24 Å, and each sum is of the faded ones, though the chief couplings are given whole. Couplings that aren't listed change these sums markedly.", "Cooled in UppASD, the model ends in a spiral with a period of about 11 Å, 18 meV per spin below this order. That gain is 69.9% of the cooled state's energy. In that state the Fe–Fe pairs at 5.56 Å that are parallel in this order have a mean cosine of +0.28, and the Fe–Fe pairs at 7.88 Å that are parallel in this order have a mean cosine of −0.81.", "In a classical Monte Carlo (UppASD) the cooled state orders at 106 K, against 196 K in mean field. Since that state isn't the collinear order that was calculated, neither of its temperatures is given as a value. Couplings from small turns may not hold so far from the calculated order, so they suggest only that turning some spins would lower it.", "The response is on a k-mesh of 729 points, with a smearing of 0.1 eV.", "A metal's distant couplings converge slowly. In our test on 142 metals of up to 16 atoms, by the force theorem, a k-mesh 1.5 times as fine, with the couplings faded out by 36 Å, changed the mean-field temperature by a median 1%. It changed those stiffnesses and magnon speeds that we would give as values by a median 3%, and one in ten by over 14%, and it reversed the order's stability against small turns in 9 of the metals.", "The remaining notes are on the crystal's structure and ground state.", "The crystal's relaxation began in space group P-1 with 10 atoms in the primitive cell, and ended within 0.03 Å of the higher symmetry of space group C2/m.", "The crystal comes out as a metal with its U, which suits insulators: a U favours moments, and an order of charges or orbitals that would open a gap can be missed."]}, "run_times": {"this_property": ["r²SCAN single point (10 atoms, 5×5×5 k-mesh, spin-polarised, light settings): 30 s on 4 vCPUs (AMD EPYC).", "r²SCAN single point with exchange couplings (10 atoms, 9×9×9 k-mesh, spin-polarised): 10 min on 16 vCPUs (Intel Xeon).", "UppASD, classical Heisenberg Monte Carlo temperature scan with the model's ground state (1 spin and 229 couplings per cell, supercells of some thousands of spins): 8.1 min on 2 vCPUs (AMD EPYC).", "Together these used 3.0 vCPU-hours."]}}